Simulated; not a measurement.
{"material": "amorphous SiO₂/largely crystalline HfO₂ with an oxide layer of 75% Ga and 25% Mo", "family": "dipole layers between amorphous silica and largely crystalline hafnia", "design": {"dopant": "Mo", "codopant": "Ga", "share": 75}, "added_cations_1e14_per_cm2": {"Ga": 5.44, "Mo": 1.81}, "method": "Learned potentials made this structure. NEP89 quenched the two films, and PET-MAD relaxed them, and then, with every mass set to 25 u, melted the middle of the stack at 5000 K, held it at 3200 K for 4.5 ps, cooled it to 1400 K in 9 ps and then to 100 K, and relaxed it. r²SCAN at 500 eV (PAW, Γ point, dipole correction) then relaxed it for up to 12 steps, towards 0.12 eV/Å. Atoms tagged 0 stayed where the potentials put them, and those tagged 2 moved as one body. The undoped stacks' and crystalline oxides' values were calculated beforehand in the DFT code, with the same PAW files. A threshold shift is the vacuum step of a blank, which is the same stack with a layer of HfO₂, less this stack's.", "check_against_measurements": "This method missed its check: for six elements, differences between mean shifts were 0.32 V off, where 0.25 was allowed and predicting no change gives 0.44. That supports a large change's direction, and not its size. The other quantities are unchecked. No measured shift was compared for Ga. No measured shift was compared for Mo.", "limits": "There is no silicon channel, gate metal or fixed charge, and the layer was put at the interface by hand. The potentials have no explicit long-range electrostatics. PET-MAD's energies favour large dipoles more than r²SCAN's do, so it probably exaggerates differences between layers. The slab's free faces can set its gap. The melt's height is fixed by an assumed volume for each oxide, which the added thickness mostly repeats.", "note": "This is one small glass. Its step scatters from glass to glass by 0.6 to 1.2 V, depending on the layer, so only the mean of many is a prediction. A state's shares are as the DFT code divides it among the atoms, and another division would give other shares.", "zero_of_the_shifts": "The blank only adds HfO₂ to HfO₂, which should shift nothing, yet its vacuum step lies 0.26 ± 0.05 V from that of the stack with no layer, for an unknown cause. So the zero of these shifts is unsure by about that much, and those from the blank were mostly more negative than the measured ones.", "threshold_shift_of_all_cells_V": {"mean": 0.204, "standard_error": 0.068, "cells": 126, "mean_from_the_stack_with_no_layer": 0.467}, "r2SCAN": {"vacuum_step_hafnia_less_silica_eV": -2.127, "slab_gap_eV": 2.559, "highest_filled_state_shares": {"Si": 0.03, "O": 0.96, "Hf": 0.0, "Ga": 0.01, "Mo": 0.0}, "lowest_empty_state_shares": {"Si": 0.0, "O": 0.38, "Hf": 0.03, "Ga": 0.0, "Mo": 0.58}, "threshold_shift_V": 0.286, "largest_force_left_eV_per_angstrom": 0.089, "dopants": {"Ga": {"effective_coordination_number": 4.2, "oxygen_bond_angstrom": 1.876, "share_of_its_oxygens_on_Si": 0.32, "share_of_its_oxygens_on_Hf": 0.68}, "Mo": {"effective_coordination_number": 4.26, "oxygen_bond_angstrom": 1.814, "share_of_its_oxygens_on_Si": 0.3, "share_of_its_oxygens_on_Hf": 0.5}}, "Si_O_Si_bridges": 42, "oxygens_on_one_Si": 12, "O_O_bonds": 0}, "structure_from_the_learned_potentials": {"cell_angstrom": [10.5, 10.5, 29.0], "elements": "Si O O O O Si Si O O O Si O Si O O Si Si O Si Si O O O O O O O Si O O Si O O O O O O O Si O Si Si O O Si O Si O O O O Si O O O O Si O O O Si O O Si O O Si O O Si Si Si O O O O Hf O O Hf Hf O O O O O Hf O O O O O Hf O O O Hf O O O O O O Hf O O Hf Hf Hf O O O O O Hf O O Hf Hf Hf O O Hf O O Hf O O O O Hf Hf O O Hf O Hf O Hf Hf O Hf Hf O Ga O O Ga Ga O O O Ga O Ga Mo O O O O O O O O O Mo Ga", "tags": "11111010010010001101010101001101001111001001101010010010000111100101101111211121121112111212112221221111212212122111111222222121212211222212222211111111111111111111111", "positions_angstrom": [[3.24, 1.22, 16.552], [6.098, 9.051, 12.022], [0.498, 7.769, 12.116], [7.839, 3.056, 10.798], [7.485, 6.966, 16.676], [1.683, 9.349, 5.824], [9.097, 6.951, 9.518], [3.358, 4.165, 8.419], [4.925, 0.256, 5.581], [8.156, 8.2, 10.08], [9.61, 0.079, 6.008], [5.833, 0.377, 8.048], [4.094, 1.669, 11.272], [0.012, 7.313, 8.7], [5.95, 8.423, 5.252], [5.747, 9.278, 8.318], [8.913, 2.511, 9.766], [4.935, 2.948, 14.649], [7.364, 8.308, 6.096], [6.43, 3.321, 11.449], [2.105, 6.207, 7.667], [0.46, 4.37, 12.37], [8.967, 1.576, 5.83], [4.174, 9.351, 13.812], [4.511, 8.769, 7.372], [5.261, 8.939, 9.771], [7.072, 8.589, 7.679], [4.584, 9.181, 5.778], [9.582, 1.168, 10.417], [1.287, 2.401, 10.96], [1.116, 0.447, 8.129], [6.264, 6.698, 11.029], [8.209, 4.13, 6.52], [3.106, 8.949, 5.1], [8.238, 7.776, 12.622], [3.902, 0.09, 11.384], [5.55, 4.307, 10.524], [5.671, 1.906, 11.478], [8.014, 2.541, 6.752], [8.266, 6.064, 8.42], [7.179, 7.978, 11.41], [0.682, 6.831, 7.295], [0.907, 7.991, 6.217], [0.978, 0.04, 12.173], [4.653, 9.19, 11.251], [1.533, 2.036, 8.114], [3.422, 2.775, 14.107], [8.243, 2.182, 8.324], [1.632, 5.062, 10.136], [2.145, 10.183, 7.135], [6.48, 2.259, 6.344], [0.629, 0.924, 10.879], [10.131, 0.107, 7.565], [10.202, 5.732, 6.639], [8.89, 3.203, 19.675], [7.892, 6.78, 5.927], [8.597, 5.654, 6.87], [3.987, 2.076, 7.154], [8.492, 9.428, 5.688], [9.405, 6.181, 10.938], [9.645, 6.976, 12.388], [3.94, 6.263, 9.684], [10.007, 3.709, 9.751], [5.31, 1.259, 6.785], [0.48, 10.253, 5.13], [3.617, 2.041, 9.785], [3.064, 2.584, 8.352], [1.27, 10.482, 9.669], [3.383, 8.22, 11.568], [2.675, 5.5, 8.987], [4.948, 5.775, 10.872], [0.705, 3.937, 10.851], [6.386, 4.199, 16.504], [7.325, 5.341, 20.214], [1.949, 9.267, 22.086], [0.193, 0.129, 20.237], [8.948, 1.163, 19.541], [2.652, 1.731, 15.128], [8.948, 9.267, 22.084], [3.648, 9.217, 18.242], [1.754, 6.742, 19.826], [3.7, 8.941, 23.898], [10.442, 7.476, 16.616], [8.306, 4.4, 14.919], [1.636, 5.502, 18.233], [1.945, 1.295, 21.884], [9.146, 5.937, 15.915], [0.295, 5.182, 20.321], [3.62, 5.426, 20.168], [5.448, 4.016, 22.084], [3.648, 0.284, 19.988], [8.949, 4.019, 22.088], [5.36, 6.795, 19.786], [0.565, 5.046, 15.796], [3.698, 1.248, 23.839], [0.197, 6.5, 23.849], [3.7, 10.38, 22.368], [2.738, 4.246, 14.203], [7.199, 6.499, 23.844], [1.95, 4.019, 22.083], [10.173, 7.494, 19.57], [7.274, 0.205, 20.339], [0.114, 1.916, 18.444], [5.642, 1.148, 19.648], [0.201, 3.689, 23.898], [3.683, 7.94, 19.852], [5.448, 7.795, 23.474], [0.198, 10.382, 22.369], [7.197, 3.879, 18.572], [7.197, 3.689, 23.9], [2.113, 3.163, 19.323], [0.198, 8.943, 23.898], [8.946, 1.295, 21.888], [5.343, 3.134, 19.425], [3.741, 4.149, 18.438], [3.674, 5.44, 16.777], [3.366, 2.311, 12.57], [0.092, 3.95, 18.744], [7.077, 8.814, 17.662], [8.948, 7.795, 23.475], [8.95, 6.546, 21.89], [3.7, 6.499, 23.846], [5.448, 2.544, 23.474], [5.446, 1.294, 21.888], [0.198, 1.249, 23.841], [1.777, 1.219, 19.575], [7.197, 8.94, 23.899], [5.013, 6.859, 14.939], [5.446, 6.542, 21.891], [3.885, 2.436, 17.361], [8.949, 2.544, 23.474], [1.948, 7.796, 23.478], [5.598, 10.063, 18.389], [5.176, 7.751, 17.716], [0.199, 5.134, 22.375], [5.45, 9.266, 22.082], [3.699, 5.133, 22.373], [7.199, 1.248, 23.845], [1.873, 6.566, 16.437], [7.199, 5.131, 22.372], [1.947, 6.546, 21.893], [1.949, 2.544, 23.47], [7.2, 10.382, 22.371], [3.698, 3.69, 23.898], [0.947, 5.13, 13.929], [3.116, 8.277, 16.337], [4.186, 5.616, 12.261], [10.35, 8.613, 18.098], [1.774, 8.953, 11.876], [1.692, 8.355, 18.459], [6.668, 3.873, 12.96], [6.384, 9.181, 15.675], [5.578, 6.047, 16.636], [5.599, 5.36, 18.429], [8.595, 6.748, 20.067], [4.675, 8.807, 15.31], [2.318, 0.412, 17.696], [7.429, 1.82, 15.006], [9.828, 6.258, 13.852], [8.899, 9.747, 18.067], [9.025, 4.823, 17.695], [4.247, 10.464, 16.27], [2.117, 6.652, 14.381], [7.26, 1.831, 18.404], [7.169, 7.835, 19.503], [6.818, 3.359, 14.779], [3.719, 5.882, 13.92]]}, "structure_after_r2SCAN": {"cell_angstrom": [10.5, 10.5, 29.0], "elements": "Si O O O O Si Si O O O Si O Si O O Si Si O Si Si O O O O O O O Si O O Si O O O O O O O Si O Si Si O O Si O Si O O O O Si O O O O Si O O O Si O O Si O O Si O O Si Si Si O O O O Hf O O Hf Hf O O O O O Hf O O O O O Hf O O O Hf O O O O O O Hf O O Hf Hf Hf O O O O O Hf O O Hf Hf Hf O O Hf O O Hf O O O O Hf Hf O O Hf O Hf O Hf Hf O Hf Hf O Ga O O Ga Ga O O O Ga O Ga Mo O O O O O O O O O Mo Ga", "tags": "11111010010010001101010101001101001111001001101010010010000111100101101111211121121112111212112221221111212212122111111222222121212211222212222211111111111111111111111", "positions_angstrom": [[3.091, 1.221, 16.478], [6.054, 9.023, 12.029], [0.461, 7.81, 12.152], [7.858, 3.047, 10.812], [7.342, 6.991, 16.591], [1.683, 9.349, 5.824], [9.09, 6.962, 9.507], [3.358, 4.165, 8.419], [4.925, 0.256, 5.581], [8.131, 8.196, 10.078], [9.61, 0.079, 6.008], [5.833, 0.377, 8.048], [4.096, 1.643, 11.243], [0.012, 7.313, 8.7], [5.95, 8.423, 5.252], [5.747, 9.278, 8.318], [8.916, 2.507, 9.756], [4.855, 2.911, 14.633], [7.364, 8.308, 6.096], [6.423, 3.286, 11.41], [2.105, 6.207, 7.667], [0.389, 4.33, 12.344], [8.967, 1.576, 5.83], [4.013, 9.408, 13.765], [4.511, 8.769, 7.372], [5.261, 8.916, 9.768], [7.072, 8.589, 7.679], [4.584, 9.181, 5.778], [9.587, 1.171, 10.417], [1.29, 2.402, 10.936], [1.116, 0.447, 8.129], [6.253, 6.668, 11.044], [8.209, 4.13, 6.52], [3.106, 8.949, 5.1], [8.206, 7.789, 12.611], [3.876, 0.067, 11.35], [5.553, 4.279, 10.486], [5.677, 1.863, 11.436], [8.014, 2.541, 6.752], [8.266, 6.064, 8.42], [7.146, 7.967, 11.4], [0.682, 6.831, 7.295], [0.907, 7.991, 6.217], [0.988, 0.061, 12.176], [4.625, 9.163, 11.234], [1.533, 2.036, 8.114], [3.352, 2.76, 14.058], [8.243, 2.182, 8.324], [1.632, 5.059, 10.138], [2.145, 10.183, 7.135], [6.48, 2.259, 6.344], [0.634, 0.928, 10.872], [10.131, 0.107, 7.565], [10.202, 5.732, 6.639], [8.75, 3.237, 19.584], [7.892, 6.78, 5.927], [8.597, 5.654, 6.87], [3.987, 2.076, 7.154], [8.492, 9.428, 5.688], [9.406, 6.198, 10.926], [9.613, 6.995, 12.37], [3.939, 6.257, 9.687], [10.006, 3.706, 9.717], [5.31, 1.259, 6.785], [0.48, 10.253, 5.13], [3.621, 2.027, 9.769], [3.064, 2.584, 8.352], [1.268, 10.476, 9.669], [3.354, 8.195, 11.569], [2.675, 5.5, 8.987], [4.945, 5.74, 10.858], [0.691, 3.928, 10.826], [6.257, 4.22, 16.444], [7.171, 5.372, 20.14], [1.793, 9.312, 22.001], [0.038, 0.17, 20.151], [8.798, 1.208, 19.454], [2.535, 1.713, 15.036], [8.792, 9.312, 21.999], [3.5, 9.241, 18.161], [1.611, 6.78, 19.745], [3.543, 8.985, 23.814], [10.324, 7.491, 16.547], [8.218, 4.377, 14.905], [1.505, 5.538, 18.162], [1.789, 1.339, 21.799], [9.016, 5.968, 15.847], [0.137, 5.214, 20.235], [3.475, 5.455, 20.09], [5.292, 4.06, 21.999], [3.491, 0.316, 19.905], [8.793, 4.064, 22.003], [5.218, 6.828, 19.702], [0.438, 5.028, 15.775], [3.542, 1.293, 23.754], [0.041, 6.545, 23.764], [3.544, 10.424, 22.283], [2.652, 4.222, 14.16], [7.042, 6.544, 23.759], [1.793, 4.063, 21.998], [10.025, 7.515, 19.48], [7.126, 0.248, 20.254], [-0.034, 1.96, 18.362], [5.489, 1.179, 19.562], [0.045, 3.734, 23.813], [3.54, 7.964, 19.764], [5.292, 7.839, 23.389], [0.041, 10.426, 22.284], [7.047, 3.918, 18.484], [7.041, 3.734, 23.815], [1.964, 3.198, 19.252], [0.041, 8.987, 23.812], [8.79, 1.34, 21.803], [5.181, 3.165, 19.337], [3.593, 4.17, 18.368], [3.544, 5.471, 16.714], [3.364, 2.306, 12.522], [-0.052, 3.996, 18.647], [6.934, 8.847, 17.579], [8.792, 7.84, 23.39], [8.793, 6.591, 21.805], [3.544, 6.543, 23.761], [5.292, 2.588, 23.389], [5.29, 1.339, 21.803], [0.042, 1.293, 23.756], [1.623, 1.258, 19.483], [7.04, 8.985, 23.814], [4.874, 6.892, 14.871], [5.29, 6.587, 21.806], [3.712, 2.451, 17.288], [8.792, 2.588, 23.389], [1.791, 7.841, 23.393], [5.459, 10.076, 18.33], [5.039, 7.775, 17.634], [0.043, 5.178, 22.29], [5.293, 9.31, 21.997], [3.543, 5.177, 22.288], [7.043, 1.292, 23.76], [1.746, 6.585, 16.358], [7.043, 5.175, 22.288], [1.791, 6.591, 21.808], [1.792, 2.588, 23.385], [7.044, 10.426, 22.286], [3.542, 3.734, 23.813], [0.843, 5.071, 13.91], [2.974, 8.296, 16.27], [4.18, 5.54, 12.244], [10.211, 8.643, 18.013], [1.763, 8.964, 11.901], [1.541, 8.405, 18.409], [6.607, 3.839, 12.93], [6.24, 9.218, 15.601], [5.443, 6.073, 16.563], [5.456, 5.388, 18.357], [8.451, 6.775, 19.976], [4.54, 8.824, 15.239], [2.148, 0.431, 17.608], [7.357, 1.806, 14.975], [9.747, 6.233, 13.815], [8.753, 9.765, 17.973], [8.87, 4.889, 17.64], [4.116, 10.476, 16.238], [1.999, 6.618, 14.319], [7.103, 1.874, 18.325], [7.027, 7.854, 19.419], [6.736, 3.336, 14.739], [3.607, 5.875, 13.852]]}, "run_times": ["melt and quench of 2 cells with the learned potential PET-MAD, 64 runs (167 atoms): 2,276 to 6,122 s each on 4 vCPUs (AMD EPYC, Intel Xeon).", "r²SCAN relaxation, 128 runs (167 atoms): 87 to 890 s each on 16 vCPUs (AMD EPYC, Intel Xeon).", "HSE06 single point, 4 runs (167 atoms): 673 to 1,024 s each on 16 vCPUs (AMD EPYC, Intel Xeon)."]}